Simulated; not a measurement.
{"material": "amorphous Ga₂Hf₂O₇ on GaAs", "family": "amorphous insulators on silicon, germanium and other cubic channels", "design": {"channel": "GaAs", "host": "Ga", "guest": "Hf", "share": 0.5, "nitrogen": 0}, "what": "one periodic stack of amorphous Ga₂Hf₂O₇ and GaAs(001), with two interfaces", "formula": "Ga74Hf26As40O103", "method": "A stack is periodic, with two abrupt interfaces on GaAs(001), and has no native oxide, interlayer, hydrogen or fixed charge. Both of the channel's faces end in Ga. The insulator has just enough extra anions to take the electrons of the faces' cut bonds. The insulator was melted and quenched between the faces by the learned potential PET-MAD, with every mass set to 25 u, under restraints that keep the channel whole, its back bonds free of anions, the anions apart and the film unpolarised. Then r²SCAN relaxed it for up to about eight steps at one k-point, with the channel's inner planes held, and lined up the two sides by the potentials at their atoms. The insulator's edges are medians over 6 cells of the glass alone, which PET-MAD quenched and r²SCAN relaxed. They are from PBE0 with 1/ε∞ of exact exchange, in one snapshot of PET-MAD's zero-point and 300 K vibrations. The channel's edges are HSE06's at r²SCAN's lattice, with the valence edge raised as spin–orbit coupling raises r²SCAN's. The code is our DFT code, but for the channel's lattice and spin–orbit shift and the glass's ε∞, which are VASP's.", "check_against_measurements": {"summary": "This method failed its check, against internal photoemission from one group on 12 channels and photoemission from seven groups on silicon. Between channels, a change in the insulator's conduction edge over the channel's valence edge was 0.68 eV off (root mean square), where 0.5 was allowed and predicting no change gives 0.70. A change of insulator was 0.69 eV off for electrons, against 0.64, and 0.87 for holes, against 0.92. Without silica, both were about twice as far off as predicting no change. Against internal photoemission, the conduction edges of insulators other than silica lay 0.5 eV too low on silicon, on average, and 0.5 eV too high on germanium. Barriers for holes were 0.7 eV too high on average, and Al₂O₃'s and HfO₂'s on silicon 0.9 to 2.3 eV too high. Nine of the alloy channels weren't compared, SiGe among them. The channel's gap, which the barrier for electrons subtracts, is unchecked, as are the density, the permittivity and the bonds.", "properties": {}}, "caveats": ["The potential feels no long-range field, and it sets where the ions near the interface end up, and so the interface's dipole. Melting eight pairs again in r²SCAN moved their mean barriers by up to 0.7 eV, and the standard errors leave that out.", "A stack has a gap if r²SCAN gives it over 0.3 eV at its one k-point. The others are averaged in, and the mean is unsound if they are the majority.", "By our own rule, a cell is partly crystallised if its cations' strongest Bragg peak is over half a perfect crystal's. Glassy ones have 0.15 to 0.4 of it, and some lie between.", "The hybrid's gaps of these glasses can miss those of real films by about 2 eV either way. Silica's is 9.9 eV against a measured 8.9 (Afanas'ev and Stesmans, 2000)."], "this_stack": {"electron_barrier_ev": 1.423, "hole_barrier_ev": 2.943, "r2scan_gap_at_one_k_point_ev": 1.768}, "mean_of_all_stacks": {"electron_barrier_ev": 1.384, "hole_barrier_ev": 2.981, "percent_with_a_gap": 100.0}, "partly_crystallised": false, "strongest_bragg_peak_of_the_cations": 0.21, "mean_atom_of_the_channel_faces": {"bonds_to_insulator_anions": 2.062, "bonds_to_insulator_cations": 0.125, "bonds_along_the_face": 0.0, "share_with_under_four_bonds": 0.0}, "largest_force_left_ev_angstrom": 0.245, "quench_ps": 13.8, "structure_from_learned_potential": {"lattice_angstrom": [[11.336, 0.0, 0.0], [0.0, 11.336, 0.0], [0.0, 0.0, 31.932]], "sites_fractional": [["Ga", 0.0245, 0.0278, 0.4459], ["Ga", 0.2288, 0.2519, 0.4507], ["Ga", 0.0148, 0.5144, 0.4403], ["Ga", 0.2275, 0.7207, 0.4525], ["Ga", 0.5269, 0.0256, 0.4427], ["Ga", 0.7414, 0.2267, 0.4494], ["Ga", 0.5295, 0.5078, 0.4368], ["Ga", 0.7343, 0.7422, 0.4381], ["As", 0.127, 0.3748, 0.3989], ["As", 0.3723, 0.1341, 0.405], ["As", 0.132, 0.8745, 0.4057], ["As", 0.3748, 0.6256, 0.4034], ["As", 0.6412, 0.3658, 0.3988], ["As", 0.879, 0.1261, 0.4016], ["As", 0.6188, 0.8786, 0.3963], ["As", 0.8806, 0.6329, 0.3984], ["Ga", 0.0004, 0.2515, 0.3554], ["Ga", 0.2547, 0.001, 0.3583], ["Ga", 0.0055, 0.7579, 0.3559], ["Ga", 0.2536, 0.5011, 0.3561], ["Ga", 0.4999, 0.2505, 0.3564], ["Ga", 0.7527, 0.0011, 0.3552], ["Ga", 0.4944, 0.7493, 0.355], ["Ga", 0.7567, 0.5027, 0.355], ["As", 0.125, 0.125, 0.3106], ["As", 0.375, 0.375, 0.3106], ["As", 0.125, 0.625, 0.3106], ["As", 0.375, 0.875, 0.3106], ["As", 0.625, 0.125, 0.3106], ["As", 0.875, 0.375, 0.3106], ["As", 0.625, 0.625, 0.3106], ["As", 0.875, 0.875, 0.3106], ["Ga", 0.0, 0.0, 0.2663], ["Ga", 0.25, 0.25, 0.2663], ["Ga", 0.0, 0.5, 0.2663], ["Ga", 0.25, 0.75, 0.2663], ["Ga", 0.5, 0.0, 0.2663], ["Ga", 0.75, 0.25, 0.2663], ["Ga", 0.5, 0.5, 0.2663], ["Ga", 0.75, 0.75, 0.2663], ["As", 0.125, 0.375, 0.2219], ["As", 0.375, 0.125, 0.2219], ["As", 0.125, 0.875, 0.2219], ["As", 0.375, 0.625, 0.2219], ["As", 0.625, 0.375, 0.2219], ["As", 0.875, 0.125, 0.2219], ["As", 0.625, 0.875, 0.2219], ["As", 0.875, 0.625, 0.2219], ["Ga", 0.0, 0.25, 0.1775], ["Ga", 0.25, 0.0, 0.1775], ["Ga", 0.0, 0.75, 0.1775], ["Ga", 0.25, 0.5, 0.1775], ["Ga", 0.5, 0.25, 0.1775], ["Ga", 0.75, 0.0, 0.1775], ["Ga", 0.5, 0.75, 0.1775], ["Ga", 0.75, 0.5, 0.1775], ["As", 0.125, 0.125, 0.1331], ["As", 0.375, 0.375, 0.1331], ["As", 0.125, 0.625, 0.1331], ["As", 0.375, 0.875, 0.1331], ["As", 0.625, 0.125, 0.1331], ["As", 0.875, 0.375, 0.1331], ["As", 0.625, 0.625, 0.1331], ["As", 0.875, 0.875, 0.1331], ["Ga", 0.9924, 0.9992, 0.0868], ["Ga", 0.2485, 0.2558, 0.09], ["Ga", 0.9998, 0.5043, 0.0901], ["Ga", 0.2512, 0.7494, 0.085], ["Ga", 0.5012, 0.0023, 0.0876], ["Ga", 0.7471, 0.2537, 0.0874], ["Ga", 0.5036, 0.5018, 0.0849], ["Ga", 0.7498, 0.7545, 0.0855], ["As", 0.1209, 0.3785, 0.047], ["As", 0.3831, 0.1447, 0.0464], ["As", 0.1244, 0.885, 0.0412], ["As", 0.3774, 0.6183, 0.0377], ["As", 0.6401, 0.3851, 0.0367], ["As", 0.8588, 0.121, 0.043], ["As", 0.6248, 0.8828, 0.0391], ["As", 0.8943, 0.6337, 0.0411], ["Ga", 0.9942, 0.246, 0.0065], ["Ga", 0.2468, 0.0332, 0.004], ["Ga", 0.0502, 0.7276, 0.9942], ["Ga", 0.2398, 0.4854, 0.9957], ["Ga", 0.5183, 0.246, 0.9954], ["Ga", 0.721, 0.0282, 0.9891], ["Ga", 0.4687, 0.7865, 0.9979], ["Ga", 0.8104, 0.4854, 0.9956], ["O", 0.1397, 0.9555, 0.7234], ["O", 0.4519, 0.6694, 0.5054], ["O", 0.7529, 0.0383, 0.8432], ["Ga", 0.0789, 0.2701, 0.7727], ["O", 0.1024, 0.7238, 0.8555], ["O", 0.6486, 0.7371, 0.5462], ["Hf", 0.4257, 0.3408, 0.5343], ["Hf", 0.7316, 0.7107, 0.8402], ["Ga", 0.6657, 0.3813, 0.8434], ["Ga", 0.742, 0.7561, 0.5939], ["Ga", 0.48, 0.8599, 0.6196], ["O", 0.1283, 0.5984, 0.4686], ["O", 0.3327, 0.0735, 0.7253], ["O", 0.6438, 0.8632, 0.6198], ["O", 0.0077, 0.143, 0.6664], ["Hf", 0.9661, 0.5281, 0.7256], ["O", 0.5414, 0.5435, 0.6504], ["O", 0.6458, 0.0457, 0.7674], ["O", 0.2375, 0.5519, 0.5532], ["Ga", 0.3356, 0.6885, 0.542], ["O", 0.8959, 0.9497, 0.7376], ["O", 0.7677, 0.1535, 0.6929], ["O", 0.4423, 0.8693, 0.6743], ["O", 0.6141, 0.2234, 0.864], ["Ga", 0.3895, 0.4006, 0.9066], ["O", 0.8374, 0.4082, 0.7197], ["Ga", 0.6142, 0.8749, 0.5163], ["O", 0.2072, 0.5389, 0.8185], ["Hf", 0.6928, 0.3093, 0.7245], ["Hf", 0.6612, 0.4442, 0.6111], ["O", 0.5911, 0.459, 0.7327], ["O", 0.5053, 0.5054, 0.572], ["Ga", 0.9111, 0.1022, 0.7124], ["O", 0.1833, 0.0693, 0.8813], ["O", 0.6194, 0.335, 0.6607], ["O", 0.1652, 0.9571, 0.6383], ["Hf", 0.8845, 0.391, 0.5355], ["O", 0.7699, 0.6071, 0.6159], ["O", 0.8739, 0.9307, 0.6515], ["O", 0.0207, 0.0592, 0.5834], ["O", 0.1741, 0.2573, 0.7184], ["O", 0.7869, 0.806, 0.8927], ["Hf", 0.1888, 0.2112, 0.927], ["O", 0.5193, 0.4345, 0.49], ["O", 0.2586, 0.9641, 0.8147], ["Ga", 0.462, 0.4782, 0.699], ["O", 0.2258, 0.7669, 0.5096], ["Ga", 0.5423, 0.1692, 0.9109], ["O", 0.4466, 0.1662, 0.7998], ["O", 0.5814, 0.2874, 0.5842], ["O", 0.9978, 0.2574, 0.5536], ["Ga", 0.2015, 0.4034, 0.6786], ["O", 0.6664, 0.93, 0.698], ["O", 0.9528, 0.7285, 0.4997], ["Ga", 0.3957, 0.0332, 0.5302], ["O", 0.5196, 0.4462, 0.8669], ["O", 0.7248, 0.4717, 0.5475], ["Hf", 0.3781, 0.9254, 0.9274], ["O", 0.9016, 0.3557, 0.9743], ["O", 0.8455, 0.3717, 0.6091], ["Hf", 0.317, 0.1283, 0.8424], ["Hf", 0.2745, 0.5796, 0.7643], ["Ga", 0.8848, 0.8643, 0.5149], ["O", 0.3035, 0.0801, 0.9511], ["O", 0.3502, 0.3287, 0.5907], ["O", 0.2491, 0.8281, 0.9013], ["O", 0.3408, 0.5685, 0.8955], ["O", 0.6377, 0.1162, 0.4702], ["O", 0.2196, 0.2188, 0.7968], ["Hf", 0.183, 0.0922, 0.6856], ["O", 0.6186, 0.7102, 0.7389], ["O", 0.4727, 0.9364, 0.4913], ["O", 0.4429, 0.8889, 0.7537], ["Ga", 0.8862, 0.6878, 0.9135], ["O", 0.3949, 0.6236, 0.7136], ["O", 0.9716, 0.9975, 0.5006], ["Ga", 0.2822, 0.9211, 0.7588], ["O", 0.9615, 0.9756, 0.8628], ["Hf", 0.181, 0.6522, 0.9073], ["Hf", 0.3564, 0.2489, 0.7511], ["Hf", 0.8842, 0.9976, 0.8036], ["O", 0.5507, 0.0862, 0.6507], ["O", 0.1515, 0.5032, 0.7213], ["Ga", 0.4636, 0.5981, 0.8561], ["Ga", 0.4705, 0.7645, 0.717], ["Hf", 0.7222, 0.0229, 0.6436], ["O", 0.0188, 0.751, 0.9368], ["O", 0.6912, 0.5484, 0.8121], ["O", 0.4043, 0.9641, 0.5834], ["Ga", 0.9177, 0.5218, 0.6189], ["O", 0.2188, 0.7606, 0.7537], ["O", 0.5943, 0.1181, 0.9655], ["Hf", 0.7611, 0.8206, 0.7327], ["O", 0.3694, 0.3487, 0.6797], ["Ga", 0.8172, 0.9696, 0.8928], ["Hf", 0.469, 0.2425, 0.6401], ["Hf", 0.5262, 0.0296, 0.7203], ["Hf", 0.1289, 0.9058, 0.8561], ["O", 0.5699, 0.7165, 0.8587], ["Ga", 0.2191, 0.4357, 0.5952], ["O", 0.778, 0.257, 0.5069], ["O", 0.9835, 0.5275, 0.5651], ["O", 0.8166, 0.0202, 0.9447], ["O", 0.6468, 0.9977, 0.55], ["O", 0.447, 0.0522, 0.8855], ["O", 0.1669, 0.6189, 0.9713], ["Hf", 0.5965, 0.5796, 0.5205], ["O", 0.8079, 0.3795, 0.8706], ["O", 0.4356, 0.6107, 0.7976], ["O", 0.0368, 0.2698, 0.9063], ["O", 0.0782, 0.7695, 0.581], ["O", 0.7469, 0.8562, 0.4816], ["O", 0.2779, 0.5294, 0.6389], ["O", 0.7855, 0.1389, 0.5977], ["O", 0.2362, 0.0712, 0.5447], ["Hf", 0.0051, 0.9046, 0.611], ["O", 0.9912, 0.5528, 0.6658], ["O", 0.8969, 0.7199, 0.7165], ["O", 0.3068, 0.1407, 0.6415], ["O", 0.4801, 0.1717, 0.5285], ["Ga", 0.9433, 0.2054, 0.6093], ["O", 0.0175, 0.6461, 0.7737], ["O", 0.2946, 0.317, 0.4966], ["Hf", 0.9281, 0.4032, 0.9116], ["O", 0.6783, 0.292, 0.7896], ["O", 0.12, 0.3544, 0.6303], ["O", 0.8344, 0.5534, 0.9417], ["O", 0.8581, 0.8541, 0.5721], ["O", 0.3131, 0.2706, 0.881], ["O", 0.1152, 0.1597, 0.9826], ["O", 0.8804, 0.6225, 0.8585], ["Hf", 0.0779, 0.6573, 0.5334], ["Ga", 0.2619, 0.0321, 0.6009], ["O", 0.4895, 0.3027, 0.9405], ["Ga", 0.0715, 0.1168, 0.5303], ["O", 0.0343, 0.8915, 0.7991], ["O", 0.2648, 0.383, 0.9505], ["O", 0.0116, 0.4138, 0.7849], ["O", 0.5025, 0.8126, 0.9422], ["O", 0.3398, 0.8906, 0.9894], ["Ga", 0.6206, 0.1442, 0.8126], ["Ga", 0.4167, 0.5806, 0.6174], ["O", 0.0627, 0.5164, 0.8927], ["O", 0.935, 0.4406, 0.4816], ["O", 0.3604, 0.4217, 0.7541], ["O", 0.6478, 0.6149, 0.4595], ["Ga", 0.5791, 0.5753, 0.7723], ["O", 0.5183, 0.2123, 0.7203], ["O", 0.9606, 0.1501, 0.7678], ["Hf", 0.0437, 0.8106, 0.7457], ["Hf", 0.6653, 0.1647, 0.5448], ["Hf", 0.0374, 0.5563, 0.8279], ["O", 0.7874, 0.8304, 0.7959], ["O", 0.1154, 0.1473, 0.4725], ["O", 0.4027, 0.7288, 0.5944]]}, "structure_after_r2scan": {"lattice_angstrom": [[11.336, 0.0, 0.0], [0.0, 11.336, 0.0], [0.0, 0.0, 31.932]], "sites_fractional": [["Ga", 0.0144, 0.0126, 0.4451], ["Ga", 0.2209, 0.2391, 0.4512], ["Ga", 0.0093, 0.5095, 0.4398], ["Ga", 0.2201, 0.7159, 0.4524], ["Ga", 0.5166, 0.0156, 0.4428], ["Ga", 0.7343, 0.2172, 0.4502], ["Ga", 0.5226, 0.5022, 0.4374], ["Ga", 0.7272, 0.7327, 0.4383], ["As", 0.1241, 0.3694, 0.3997], ["As", 0.3686, 0.1301, 0.4048], ["As", 0.1283, 0.8679, 0.405], ["As", 0.371, 0.6228, 0.4042], ["As", 0.6359, 0.3602, 0.4], ["As", 0.874, 0.1208, 0.4019], ["As", 0.6151, 0.8733, 0.3965], ["As", 0.8765, 0.6297, 0.3984], ["Ga", 0.9974, 0.2482, 0.3556], ["Ga", 0.2521, 0.9985, 0.358], ["Ga", 0.002, 0.7539, 0.3554], ["Ga", 0.2505, 0.4972, 0.3564], ["Ga", 0.4964, 0.2472, 0.3563], ["Ga", 0.7489, 0.9973, 0.3553], ["Ga", 0.4914, 0.7459, 0.3548], ["Ga", 0.7525, 0.4984, 0.3555], ["As", 0.125, 0.125, 0.3106], ["As", 0.375, 0.375, 0.3106], ["As", 0.125, 0.625, 0.3106], ["As", 0.375, 0.875, 0.3106], ["As", 0.625, 0.125, 0.3106], ["As", 0.875, 0.375, 0.3106], ["As", 0.625, 0.625, 0.3106], ["As", 0.875, 0.875, 0.3106], ["Ga", 0.0, 0.0, 0.2663], ["Ga", 0.25, 0.25, 0.2663], ["Ga", 0.0, 0.5, 0.2663], ["Ga", 0.25, 0.75, 0.2663], ["Ga", 0.5, 0.0, 0.2663], ["Ga", 0.75, 0.25, 0.2663], ["Ga", 0.5, 0.5, 0.2663], ["Ga", 0.75, 0.75, 0.2663], ["As", 0.125, 0.375, 0.2219], ["As", 0.375, 0.125, 0.2219], ["As", 0.125, 0.875, 0.2219], ["As", 0.375, 0.625, 0.2219], ["As", 0.625, 0.375, 0.2219], ["As", 0.875, 0.125, 0.2219], ["As", 0.625, 0.875, 0.2219], ["As", 0.875, 0.625, 0.2219], ["Ga", 0.0, 0.25, 0.1775], ["Ga", 0.25, 0.0, 0.1775], ["Ga", 0.0, 0.75, 0.1775], ["Ga", 0.25, 0.5, 0.1775], ["Ga", 0.5, 0.25, 0.1775], ["Ga", 0.75, 0.0, 0.1775], ["Ga", 0.5, 0.75, 0.1775], ["Ga", 0.75, 0.5, 0.1775], ["As", 0.125, 0.125, 0.1331], ["As", 0.375, 0.375, 0.1331], ["As", 0.125, 0.625, 0.1331], ["As", 0.375, 0.875, 0.1331], ["As", 0.625, 0.125, 0.1331], ["As", 0.875, 0.375, 0.1331], ["As", 0.625, 0.625, 0.1331], ["As", 0.875, 0.875, 0.1331], ["Ga", 0.9924, 0.9977, 0.0872], ["Ga", 0.2496, 0.2543, 0.0903], ["Ga", 0.9994, 0.5039, 0.0901], ["Ga", 0.2506, 0.7481, 0.0852], ["Ga", 0.5017, 0.0012, 0.0881], ["Ga", 0.747, 0.2528, 0.0875], ["Ga", 0.5031, 0.5005, 0.0853], ["Ga", 0.7496, 0.7535, 0.0861], ["As", 0.1192, 0.3748, 0.048], ["As", 0.3819, 0.1402, 0.047], ["As", 0.121, 0.8793, 0.0418], ["As", 0.3752, 0.6151, 0.0381], ["As", 0.6367, 0.3815, 0.0373], ["As", 0.8565, 0.1164, 0.0439], ["As", 0.6224, 0.8787, 0.0401], ["As", 0.8906, 0.6317, 0.0417], ["Ga", 0.993, 0.2412, 0.0082], ["Ga", 0.2447, 0.0269, 0.0055], ["Ga", 0.0457, 0.7216, 0.9947], ["Ga", 0.2368, 0.48, 0.9966], ["Ga", 0.5155, 0.24, 0.9963], ["Ga", 0.7179, 0.0223, 0.9909], ["Ga", 0.4658, 0.7835, 0.999], ["Ga", 0.8058, 0.4804, 0.9974], ["O", 0.1359, 0.942, 0.7254], ["O", 0.4739, 0.7005, 0.5108], ["O", 0.7458, 0.0278, 0.8452], ["Ga", 0.0728, 0.2587, 0.7727], ["O", 0.0934, 0.7141, 0.8571], ["O", 0.6638, 0.7165, 0.5476], ["Hf", 0.4154, 0.3296, 0.5338], ["Hf", 0.7213, 0.7009, 0.8418], ["Ga", 0.6592, 0.3712, 0.8447], ["Ga", 0.7396, 0.741, 0.5972], ["Ga", 0.4758, 0.858, 0.6203], ["O", 0.1219, 0.5931, 0.4692], ["O", 0.3274, 0.0626, 0.7277], ["O", 0.6392, 0.8536, 0.6208], ["O", 0.0088, 0.1222, 0.6726], ["Hf", 0.956, 0.5184, 0.7259], ["O", 0.5339, 0.5311, 0.6536], ["O", 0.6363, 0.0362, 0.7691], ["O", 0.2493, 0.5499, 0.5522], ["Ga", 0.3404, 0.6908, 0.5421], ["O", 0.888, 0.9356, 0.7402], ["O", 0.7626, 0.1387, 0.6951], ["O", 0.4368, 0.86, 0.6753], ["O", 0.6078, 0.2142, 0.8653], ["Ga", 0.3831, 0.3909, 0.908], ["O", 0.8297, 0.3951, 0.723], ["Ga", 0.5841, 0.8381, 0.5153], ["O", 0.201, 0.5292, 0.8215], ["Hf", 0.6857, 0.2968, 0.7257], ["Hf", 0.6626, 0.4428, 0.6131], ["O", 0.5815, 0.4449, 0.7349], ["O", 0.509, 0.5012, 0.5744], ["Ga", 0.906, 0.0876, 0.7152], ["O", 0.1779, 0.059, 0.8836], ["O", 0.6192, 0.3231, 0.6608], ["O", 0.1588, 0.9477, 0.6387], ["Hf", 0.8799, 0.3767, 0.5323], ["O", 0.7476, 0.5938, 0.6198], ["O", 0.8697, 0.9141, 0.654], ["O", 0.0064, 0.0449, 0.5837], ["O", 0.171, 0.249, 0.719], ["O", 0.7781, 0.7948, 0.8939], ["Hf", 0.1839, 0.2022, 0.9289], ["O", 0.4989, 0.4404, 0.492], ["O", 0.2522, 0.954, 0.8166], ["Ga", 0.4536, 0.4689, 0.7007], ["O", 0.2238, 0.7578, 0.5102], ["Ga", 0.5365, 0.1601, 0.9123], ["O", 0.4394, 0.1601, 0.8017], ["O", 0.5682, 0.2674, 0.5829], ["O", 0.985, 0.2352, 0.5473], ["Ga", 0.2041, 0.3974, 0.68], ["O", 0.6588, 0.9152, 0.7004], ["O", 0.9405, 0.71, 0.5053], ["Ga", 0.3802, 0.0183, 0.5286], ["O", 0.5125, 0.4358, 0.8685], ["O", 0.7259, 0.4593, 0.549], ["Hf", 0.3713, 0.918, 0.9282], ["O", 0.8979, 0.3513, 0.9774], ["O", 0.8537, 0.34, 0.6073], ["Hf", 0.3092, 0.1192, 0.8436], ["Hf", 0.2636, 0.5702, 0.7664], ["Ga", 0.8667, 0.8471, 0.5164], ["O", 0.3024, 0.0743, 0.9529], ["O", 0.3416, 0.322, 0.5904], ["O", 0.2426, 0.8178, 0.9029], ["O", 0.3348, 0.5589, 0.8979], ["O", 0.6281, 0.1071, 0.4707], ["O", 0.2124, 0.208, 0.7977], ["Hf", 0.1775, 0.0784, 0.6867], ["O", 0.6103, 0.6977, 0.7412], ["O", 0.4489, 0.928, 0.4875], ["O", 0.4368, 0.8771, 0.7551], ["Ga", 0.8807, 0.678, 0.9137], ["O", 0.3861, 0.6142, 0.716], ["O", 0.9614, 0.9768, 0.5], ["Ga", 0.2767, 0.9107, 0.7607], ["O", 0.9542, 0.964, 0.8648], ["Hf", 0.1739, 0.6422, 0.9082], ["Hf", 0.35, 0.2388, 0.7518], ["Hf", 0.8764, 0.9859, 0.8057], ["O", 0.5457, 0.0733, 0.6526], ["O", 0.1431, 0.4959, 0.7208], ["Ga", 0.4548, 0.5869, 0.8576], ["Ga", 0.4642, 0.7541, 0.7177], ["Hf", 0.7176, 0.006, 0.6464], ["O", 0.0125, 0.7421, 0.9375], ["O", 0.6821, 0.5368, 0.8142], ["O", 0.3953, 0.9579, 0.5837], ["Ga", 0.9723, 0.45, 0.6205], ["O", 0.2133, 0.7508, 0.7572], ["O", 0.5933, 0.1134, 0.9671], ["Hf", 0.754, 0.8059, 0.7344], ["O", 0.3652, 0.3386, 0.6797], ["Ga", 0.8097, 0.9585, 0.8946], ["Hf", 0.4708, 0.2314, 0.6396], ["Hf", 0.5192, 0.0183, 0.7217], ["Hf", 0.1221, 0.8952, 0.8578], ["O", 0.5601, 0.7058, 0.8604], ["Ga", 0.2257, 0.4374, 0.5943], ["O", 0.7648, 0.2452, 0.5083], ["O", 0.9997, 0.4981, 0.5646], ["O", 0.814, 0.0038, 0.9473], ["O", 0.6143, 0.9727, 0.5457], ["O", 0.4415, 0.0438, 0.8865], ["O", 0.1617, 0.6128, 0.9727], ["Hf", 0.6038, 0.5666, 0.5225], ["O", 0.8002, 0.3699, 0.8731], ["O", 0.426, 0.5972, 0.7994], ["O", 0.0288, 0.2596, 0.9112], ["O", 0.0755, 0.755, 0.5825], ["O", 0.7301, 0.8409, 0.483], ["O", 0.2772, 0.5251, 0.6398], ["O", 0.7631, 0.11, 0.5947], ["O", 0.2229, 0.0561, 0.5456], ["Hf", 0.9991, 0.8888, 0.612], ["O", 0.9667, 0.5367, 0.666], ["O", 0.8905, 0.7038, 0.7199], ["O", 0.3013, 0.1331, 0.6426], ["O", 0.461, 0.1595, 0.5257], ["Ga", 0.912, 0.1796, 0.5983], ["O", 0.0192, 0.6329, 0.7747], ["O", 0.2801, 0.3065, 0.4982], ["Hf", 0.9207, 0.394, 0.914], ["O", 0.6723, 0.2811, 0.7909], ["O", 0.1151, 0.3643, 0.6297], ["O", 0.8306, 0.5459, 0.9434], ["O", 0.8529, 0.8439, 0.5746], ["O", 0.3055, 0.2613, 0.8823], ["O", 0.1144, 0.1521, 0.9855], ["O", 0.8727, 0.6126, 0.8589], ["Hf", 0.0759, 0.6452, 0.5343], ["Ga", 0.255, 0.0252, 0.6018], ["O", 0.4843, 0.2944, 0.9418], ["Ga", 0.0627, 0.0945, 0.5284], ["O", 0.0273, 0.8807, 0.8009], ["O", 0.2595, 0.3746, 0.9521], ["O", 0.0072, 0.4022, 0.7861], ["O", 0.4998, 0.8115, 0.9434], ["O", 0.3356, 0.8841, 0.9907], ["Ga", 0.6123, 0.1354, 0.814], ["Ga", 0.418, 0.5774, 0.6187], ["O", 0.0548, 0.506, 0.8941], ["O", 0.9244, 0.4312, 0.479], ["O", 0.3485, 0.4122, 0.7543], ["O", 0.645, 0.602, 0.4606], ["Ga", 0.5698, 0.5626, 0.774], ["O", 0.5116, 0.2013, 0.7212], ["O", 0.954, 0.1374, 0.7705], ["Hf", 0.0383, 0.7994, 0.7479], ["Hf", 0.6432, 0.1389, 0.5408], ["Hf", 0.0299, 0.5442, 0.8289], ["O", 0.7774, 0.8192, 0.7976], ["O", 0.1108, 0.1276, 0.4714], ["O", 0.4019, 0.7244, 0.5959]]}, "definitions": "The barrier for holes is the channel's valence edge less the insulator's, and that for electrons is the insulator's conduction edge less the channel's. By our own rule, the glass's valence edge passes over one filled level for every 20 anions, which in oxides usually puts it 0.2 to 0.7 eV under the highest, and with nitrogen can put it further. Its conduction edge passes over up to as many empty levels that are spread over fewer than ten atoms.", "run_times": ["r²SCAN and HSE06 on the channel's crystal in our DFT code (8 atoms): 46 s on 16 vCPUs (Intel Xeon).", "melt, quench and vibrations of the glass with PET-MAD, 6 runs (110 atoms): 1,076 to 1,685 s each on 4 vCPUs (Intel Xeon).", "r²SCAN relaxation of the glass in our DFT code, 6 runs (110 atoms): 216 to 539 s each on 16 vCPUs (AMD EPYC).", "levels of the glass in our DFT code, once with HSE06 and twice with dielectric-dependent PBE0, 6 runs (110 atoms): 463 to 854 s each on 16 vCPUs (AMD EPYC, Intel Xeon).", "melt and quench of the insulator on the channel with PET-MAD, 10 runs (243 atoms): 553 to 1,423 s each on 16 vCPUs (AMD EPYC, Intel Xeon).", "r²SCAN relaxation of the stack in our DFT code, 10 runs (243 atoms): 373 to 686 s each on 16 vCPUs (AMD EPYC, Intel Xeon)."]}